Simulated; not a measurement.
{"formula": "C4H6Mn2O6", "space_group": "P2_1/c", "property": "dielectric response", "method": {"name": "r²SCAN+U+rVV10 (U = 1.7 eV on Mn) finite displacements for the vibrations and the Born charges, by forces and Berry phases, and HSE06 perturbation theory for the electronic permittivity, at 0 K, in its magnetic order", "program": "dft", "known_error": "In our tests of this method on magnetic insulators in which HSE06 gave a value, most of them with a U, the electronic permittivity was typically 5% from the measured one (12 crystals, whose mean errors reached 10%), and the static one typically 7% (15, many measured at room temperature, whose mean errors reached 21%), but no tested crystal was molecular or hydrogen-bonded."}, "notes": ["Perturbation theory here doesn't take r²SCAN with spin, so the electronic permittivity is HSE06's, on the same structure.", "Harmonic stretches of bonds to H lie several per cent above the real ones.", "Any group that turns in the real crystal, and would add to the static permittivity, is held here in one orientation.", "The indices and the reflectance, at normal incidence, hold well below the gap and above the vibrations, and the polarisability is by Clausius and Mossotti's relation. A single permittivity is a mean over directions, and the single index and the reflectance follow from the mean electronic permittivity. The principal indices are listed lowest first, and the birefringence is their spread.", "Tensors have x along a and y in the plane of a and b, and a Born tensor is that of the atom at its site's listed position, with a row for each direction of the field. An element's sites are numbered in the structure's order.", "The listed frequencies are harmonic, at Γ and transverse, with each degenerate set given once. Stability away from Γ wasn't calculated.", "The remaining notes are on the crystal's structure and ground state.", "In our tests on oxides of divalent Mn or Ni, the gap in r²SCAN with a U was mostly too narrow, by up to 1.8 eV.", "r²SCAN+U+rVV10 can choose the wrong magnetic order, or give one to a crystal that really has none."], "structure": {"cell": {"a": 7.911, "b": 7.407, "c": 5.836, "beta": 92.06}, "sites": [["Mn", "4e", 0.0267, 0.1017, 0.2571], ["H", "4e", 0.194, 0.6851, 0.9247], ["H", "4e", 0.4357, 0.6917, 0.55], ["H", "4e", 0.4926, 0.5297, 0.7585], ["C", "4e", 0.3009, 0.1414, 0.9113], ["C", "4e", 0.4816, 0.0762, 0.9154], ["O", "4e", 0.0746, 0.6596, 0.9097], ["O", "4e", 0.1842, 0.0263, 0.9448], ["O", "4e", 0.2736, 0.1945, 0.3725]], "relaxed_in": "r²SCAN+U+rVV10 (U = 1.7 eV on Mn)", "starting_structure": "a measured one from the Crystallography Open Database"}, "values": {"static_permittivity": 6.02, "electronic_permittivity": 2.7, "ionic_permittivity": 3.32, "refractive_index": 1.64, "principal_refractive_indices": [1.579, 1.662, 1.684], "birefringence": 0.105, "reflectance_below_the_gap": 0.059, "electronic_polarisability_Å3_per_formula_unit": 14.7, "static_permittivity_tensor": [[4.12, 0, -0.42], [0, 7.39, 0], [-0.42, 0, 6.55]], "electronic_permittivity_tensor": [[2.76, 0, -0.01], [0, 2.84, 0], [-0.01, 0, 2.49]], "born_charges_e": [{"site": "Mn", "mean": 2.28, "tensor": [[2.04, 0.1, 0.01], [0.34, 2.39, 0], [0.04, -0.06, 2.42]]}, {"site": "H1", "mean": 0.34, "tensor": [[0.22, 0.01, -0.02], [0, 0.46, 0.04], [-0.02, 0.02, 0.33]]}, {"site": "H2", "mean": -0.01, "tensor": [[-0.01, 0.13, -0.1], [0.12, -0.12, 0], [-0.02, 0, 0.08]]}, {"site": "H3", "mean": 0.06, "tensor": [[0.1, 0.04, -0.05], [0.06, 0.15, -0.04], [-0.03, 0, -0.05]]}, {"site": "C1", "mean": 1.77, "tensor": [[2.12, 0.29, -0.21], [0.13, 2.67, -0.42], [-0.1, -0.66, 0.52]]}, {"site": "C2", "mean": -0.08, "tensor": [[-0.42, 0.18, 0.21], [0.24, 0.02, -0.02], [0.05, 0.04, 0.16]]}, {"site": "O1", "mean": -1.39, "tensor": [[-0.9, 0.04, 0.1], [0.08, -1.73, 0.05], [0.08, 0.07, -1.54]]}, {"site": "O2", "mean": -1.54, "tensor": [[-1.94, -0.55, 0.1], [-0.86, -1.66, -0.05], [0.2, 0.12, -1.01]]}, {"site": "O3", "mean": -1.44, "tensor": [[-1.22, -0.07, -0.04], [-0.57, -2.19, -0.39], [-0.2, -0.53, -0.9]]}], "infrared_active_frequencies_cm-1": [76, 90, 102, 104, 124, 142, 149, 159, 177, 185, 210, 239, 246, 254, 284, 294, 307, 353, 359, 381, 382, 518, 518, 547, 606, 655, 661, 667, 672, 678, 735, 798, 807, 942, 943, 1152, 1157, 1229, 1230, 1396, 1400, 1449, 1462, 1561, 1562, 3013, 3015, 3087, 3088, 3791, 3793], "permittivity_that_each_adds": [0.27, 0.07, 0.03, 0.11, 0.02, 0.6, 0.61, 0.03, 0.02, 0.08, 0.04, 0.07, 0.16, 0.0, 0.09, 0.0, 0.3, 0.13, 0.08, 0.08, 0.03, 0.02, 0.0, 0.07, 0.13, 0.03, 0.01, 0.03, 0.0, 0.02, 0.03, 0.01, 0.0, 0.0, 0.0, 0.0, 0.0, 0.0, 0.0, 0.0, 0.06, 0.0, 0.0, 0.08, 0.01, 0.0, 0.0, 0.0, 0.0, 0.0, 0.0], "other_optical_frequencies_cm-1": [82, 94, 94, 110, 116, 143, 145, 171, 182, 185, 199, 202, 226, 229, 255, 293, 308, 332, 333, 345, 413, 413, 480, 481, 556, 575, 583, 614, 674, 729, 751, 756, 964, 969, 1030, 1033, 1078, 1080, 1276, 1282, 1330, 1340, 1423, 1426, 1443, 1452, 1569, 1605, 3000, 3001, 3070, 3070, 3791, 3794], "highest_polar_longitudinal_frequency_cm-1": 3795}, "ground_state": {"method": "r²SCAN+U+rVV10", "program": "dft", "energy_above_hull_meV_per_atom": 76, "magnetic_order": "antiferromagnetic"}, "notes_on_the_results": {"notes": ["Of the 3.32 that the ions add to the mean permittivity, 0.61 comes from the vibration at 149 cm⁻¹ (kinetic energy 50% O, 38% Mn and 11% C), 0.60 from that at 142 cm⁻¹ (40% O, 33% C and 20% Mn) and 0.30 from that at 307 cm⁻¹ (79% O and 18% Mn). The lowest vibration that adds 0.1 or more is at 76 cm⁻¹ (49% Mn, 27% C and 16% O), and adds 0.27. The polar vibrations' mean frequency, weighted by what each adds and taken over inverse squares, is 152 cm⁻¹.", "The lowest optical vibration's kinetic energy is 49% Mn, 27% C and 16% O, and the highest one's 94% H.", "The structure's symmetry forbids piezoelectricity.", "For comparison, the crystal was relaxed again and calculated wholly in PBEsol, with a U of 3.9 eV on Mn, without dispersion forces. Its volume there is 3.0% larger. Its gap on the k-mesh is then 3.50 eV. That gives a mean electronic permittivity of 2.89 and a static one of 6.93, with the lowest vibration at 72 cm⁻¹. That relaxation, and any run in PBEsol with phonons or Berry phases, count in this record's times, but not in its values."]}, "run_times": {"this_property": ["r²SCAN+U+rVV10 finite-difference Γ-point phonons with their ground state (36 atoms, 36 k-points, spin-polarised): 13 min on 16 vCPUs (AMD EPYC).", "r²SCAN+U+rVV10 single point with Berry-phase polarisation, 55 runs (36 atoms, 36 k-points, spin-polarised): 7 to 37 s each on 16 vCPUs, summing to 18 min.", "HSE06 single point (36 atoms, 8 k-points, spin-polarised): 42 s on 16 vCPUs (Intel Xeon).", "HSE06 DFPT permittivity and Born charges with their ground state (36 atoms, 8 k-points, further k-points of its own for the field's response, spin-polarised): 3.9 min on 16 vCPUs (AMD EPYC).", "PBEsol+U single point, 2 runs (36 atoms, spin-polarised): 9 s (36 k-points) and 23 s (120 k-points) on 16 vCPUs (AMD EPYC).", "PBEsol+U relaxation (36 atoms, 36 k-points, spin-polarised, 10 steps): 26 s on 16 vCPUs (Intel Xeon).", "PBEsol+U single point with band energies, 4 runs (36 atoms, 120 k-points, spin-polarised): from 21 s (bands at 15 k-points) to 45 s (bands at 108 k-points) on 16 vCPUs (AMD EPYC), summing to 1.9 min.", "PBEsol+U DFPT Γ-point phonons, permittivity and Born charges with their ground state (36 atoms, 36 k-points, further k-points of its own for the field's response, spin-polarised): 5.7 min on 16 vCPUs (Intel Xeon).", "Together these used 12 vCPU-hours."]}}